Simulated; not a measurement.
{"formula": "NaLi3Np2S6", "space_group": "C2/m", "property": "magnetic ordering temperature, exchange couplings and magnons", "method": {"name": "r²SCAN linear response, with a classical Monte Carlo", "program": "The DFT code and UppASD 6.0.2", "known_error": "Our tests had too few crystals with such spins to give its error."}, "notes": ["These values belong to the calculated collinear order, which may well not be the real one, and another order would have others.", "The spins are turned slightly, with all the electrons free to relax, and the energy is mapped on E = −Σ J e·e over pairs of unit vectors, so a positive J favours parallel spins.", "The response is on a k-mesh of 64 points, with 252 empty bands and a smearing of 0.05 eV.", "The Curie–Weiss temperature is much rougher than an ordering temperature, and can have the wrong sign where couplings compete.", "With the same couplings, quantum spins S would have mean-field and Curie–Weiss temperatures (S + 1)/S times as large as these classical ones.", "The remaining notes are on the crystal's structure and ground state.", "A partly filled 5f shell has several states in r²SCAN, and a calculation can end in one that is up to 0.1 eV per atom above the lowest, with another gap and another ranking of the magnetic orders.", "The ground state's moments on neptunium are the spins alone, without the orbital moments that spin–orbit coupling brings. The real moments on neptunium, and their order, may be quite different, or they may vanish.", "r²SCAN puts the filled 5f levels of neptunium too high and the empty ones too low, so the real gap may be much wider than r²SCAN's.", "With spin–orbit coupling a gap in r²SCAN is usually too narrow, so it needn't be nearer the real one than the gap without.", "r²SCAN can choose the wrong magnetic order, or give one to a crystal that really has none."], "caution": "Some of these results are doubtful; see the notes after them.", "values": {"neel_temperature_K": null}, "structure": {"cell": {"a": 16.39, "b": 3.972, "c": 7.802, "beta": 101.75}, "sites": [["Na", "2a", 0, 0, 0], ["Li", "2c", 0, 0, 0.5], ["Li", "4i", 0.3403, 0, 0.1604], ["Np", "4i", 0.3406, 0, 0.6783], ["S", "4i", 0.1689, 0, 0.5723], ["S", "4i", 0.1747, 0, 0.0949], ["S", "4i", 0.4991, 0, 0.7358]], "relaxed_in": "r²SCAN", "starting_structure": "a calculated one from the Alexandria database"}, "ground_state": {"method": "r²SCAN", "program": "dft", "energy_above_hull_meV_per_atom": 43, "magnetic_order": "antiferromagnetic"}, "notes_on_the_results": {"notes": ["Because of the f moments of Np, none of the figures below is given as a value.", "In this calculation it is an insulator. Its spins are Np 2.98 μB, with what they induce around them. Spin–orbit coupling is left out, and the functional describes the f moments of Np badly, so what follows may be far from the truth.", "The chief couplings in meV, each with the first atom's number of such neighbours and how their spins lie: Np–Np +2.61 (2 at 3.97 Å, opposed), +5.19 (2 at 4.14 Å, half opposed), +0.18 (2 at 6.64 Å, half opposed), +0.30 (2 at 6.98 Å, half opposed), +0.08 (4 at 8.43 Å, half opposed).", "All of one atom's couplings add up to: Np −4.69 meV. In such a sum each counts as positive where it favours this order. The model fades them out between 7 and 14 Å, and each sum is of the faded ones, though the chief couplings are given whole. Pairs that the crystal's symmetry relates have different couplings in this order, which no Heisenberg model on a rigid lattice would give. The couplings are therefore averaged, and then add up to: Np −4.91 meV. In the model, parallel spins lie 11 meV per spin below this order, with the structure held.", "Cooled in UppASD, the model ends in another collinear order, 11 meV per spin below this order. In that state the Np–Np pairs at 3.97 Å that are opposed in this order have a mean cosine of +1.00, and the Np–Np pairs at 4.14 Å that are opposed in this order have a mean cosine of +1.00. That is for the averaged couplings. With those that were calculated, a small turn lowers this order's energy markedly, so a canted state or another order may lie lower.", "In a classical Monte Carlo (UppASD) the cooled state orders at 15 K, against 63 K in mean field. That state isn't the collinear order that was calculated. Couplings from small turns may not hold so far from the calculated order, so they suggest only that turning some spins would lower it. In one direction its order has next to no stiffness, since its layers or chains are hardly coupled or since couplings cancel, and a lone layer or chain of such spins never quite orders. So the Monte Carlo's figure is only an estimate: the temperature at which the order spreads across the finite sample that was simulated, or across one of its layers. Whether and where the real crystal orders would depend on its anisotropy and on quantum fluctuations, which are left out. The Curie–Weiss temperature is +63 K for these classical spins.", "In our tests this response put near neighbours' couplings up to about 4 meV too far in favour of the order that it started from. With couplings as weak as these, that can decide whether the order is stable, and raise its temperature and its magnons' energies and speeds."]}, "run_times": {"this_property": ["r²SCAN single point (24 atoms, 36 k-points, spin-polarised, light settings): 77 s on 16 vCPUs (Intel Xeon).", "r²SCAN single point with exchange couplings (24 atoms, 64 k-points, spin-polarised): 12 min on 32 vCPUs (Intel Xeon).", "UppASD, classical Heisenberg Monte Carlo temperature scan with the model's ground state (4 spins and 186 couplings per cell, supercells of some thousands of spins): 32 s on 16 vCPUs (Intel Xeon).", "Together these used 6.7 vCPU-hours."]}}